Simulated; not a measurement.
{"title": "On AgCl(100), one Ag atom takes 1 OCH₃ in exchange for the surface's halide", "sort": "ligand exchange", "process": "A model of a step in thermal atomic layer etching. Materials and reagents are varied systematically, so this pair needn't be a known or workable etch.", "surface": "AgCl(100). The reacting atom is one of the top Ag atoms, chosen for its low coordination. It starts with 4 Cl as neighbours, of which no Cl is terminal.", "notation": "Each energy is that of its equation's right side less the left, so it's negative where energy is released. What isn't in square brackets is a gas.", "series": [{"series": "On chlorides, heavier halides and chlorinated surfaces, a metal atom takes 1 OCH₃ in exchange for the surface's halide", "what_changes": "the surface", "here": "AgCl(100)"}, {"series": "On AgCl(100), one Ag atom takes 1 of an anionic ligand in exchange for the surface's halide", "what_changes": "the ligand", "here": "OCH₃"}, {"series": "On chlorides, heavier halides and chlorinated surfaces, a metal atom takes as many OCH₃ as its valence", "what_changes": "the surface", "here": "AgCl(100)"}], "method": {"slab": "The slab was cut from the crystal, at r²SCAN+rVV10's lattice, as a stoichiometric and nonpolar one whose ending the learned potential PET-MAD chose. Both its sides were relaxed in r²SCAN+rVV10 before its lowest atoms were held. As it relaxed, its top layer sheared, which made the Ag–Cl bonds there very uneven. For this record DFT relaxed all but the 24 held atoms of the slab's 96 (Ag₄₈Cl₄₈), in a periodic cell of 14.02 by 14.02 Å at 67° (1.81 nm²) that is 27.5 Å high.", "dft": "Plane-wave PAW DFT in our DFT code, with a cutoff of 570 eV (around which the plane waves fade out), the Γ point alone, Gaussian smearing of 0.02 eV and a dipole correction. Each gas is one molecule in a box, at the same cutoff. Structures were converged on r²SCAN+rVV10's own forces, to 0.03 eV/Å unless a doubt says otherwise, by our optimiser, in which a learned potential only chooses the next point. Each energy is then a single point with a search for lower electronic states, magnetic ones included. The values in HSE06-D3(BJ), rev-vdW-DF2, RPBE and ωB97M-V are such single points on r²SCAN+rVV10's structures, and not those methods' own minima or saddles. RPBE has no dispersion term, so can put a state that dispersion binds, as it does a large adsorbed molecule, far too high.", "search": "Each changed surface was searched with the potential PET-MAD-S 1.6, learned from r²SCAN without spin, with D3(BJ) added, in 144 to 528 relaxations from random starts, short hot dynamics, ligands placed anew and hops of anions. Only forms in which every ligand is whole and bonded to the reacting atom, and no other metal atom has moved by over 1.6 Å, were counted. Those counts include a deeper search, from new starts and with more moves of anions, for the surface without its Ag atom and 1 Cl. The vacancy was also searched without the limit on moves, which gained 0.1 eV at most. Molecules' shapes and spins were searched with the learned potential OrbMol-v2. DFT relaxed the lowest one or few of each, and its own lowest is given. A lower form may exist.", "crystal": "The bulk crystal is AgCl in the space group Fm-3m, relaxed in r²SCAN+rVV10, with a 7×7×7 mesh of k-points."}, "known_errors": ["This sort missed our check against the temperatures at which chlorosilanes and TiCl₄ begin to etch fluoride powders, which tests only an order. Over 17 cases, the energy of an atom's whole removal from one flat face in r²SCAN+rVV10 put 28 of 38 like pairs (74%) in the measured order, where the mark was 75% and chance gives 50%. Those cases rest on seven slabs, and no other ligand or sort of surface was tested.", "A search with twice the effort and another seed led DFT to a form of one of the changed surfaces over 0.1 eV lower in 11 of 46 repeated cases (by up to 1.33 eV). Those repeats were made without any deeper search. On halides, slabs with 1.5 to 2.1 times the atoms changed 12 cases' energies by 0.076 eV on average (2.1% of their mean size), and by at most 0.22. VASP, on the same structures and where it found the same total moments, changed 26 cases' energies by 0.035 eV on average (1.3% of their mean size), and by at most 0.18. A finer k-mesh changed 24 cases' energies by 0.007 eV on average (0.2% of their mean size), and by at most 0.08.", "With two or more ligands on the atom, one search alone can miss a far lower form. ", "Molecules and crystals passed our check of the changes between like cases, against measured or tabulated enthalpies, which include the vibrations that these energies lack. r²SCAN+rVV10's mean errors, with their shares of the enthalpies' mean size, were 0.17 eV (5%) for 19 sublimations of halides, 0.10 eV (9%) for 13 gaseous dimers and adducts, 0.31 eV (33%) for 9 gas reactions that each exchange two to four F for Cl (half of it from InF₃ alone) and 0.33 eV (35%) for 4 reactions that form gaseous acetylacetonates. In the first two groups its values mostly lie above the enthalpies. On r²SCAN+rVV10's structures the four shares were 4, 8, 50 and 52% in HSE06-D3(BJ); 11, 10, 39 and 46% in rev-vdW-DF2; 43, 42, 41 and 53% in RPBE; 4, 5, 35 and 24% in ωB97M-V.", "Energies are electronic ones, extrapolated to no smearing, with no zero-point, thermal or entropy terms and no spin–orbit coupling. They hold for this slab and coverage, and the slab's size wasn't varied for this case.", "These are differences between minima. No barrier was calculated, nor any decomposition of the ligands, and each gas is the one written molecule, though some would condense or form larger ones."], "doubts": ["Some of these results are doubtful; see the notes after them."], "values": [{"quantity": "energy to take up the last ligand from its acid", "definition": "[the starting surface] + CH₃OH → [the surface with 1 OCH₃ on its Ag atom and 1 Cl fewer] + HCl", "eV": {"r²SCAN+rVV10": 1.31, "HSE06-D3(BJ)": 1.6, "rev-vdW-DF2": 1.13, "RPBE": 1.19, "ωB97M-V": 1.6}, "agreement": "The 4 methods with dispersion agree on the sign, and span 0.47 eV, or 36% of r²SCAN+rVV10's value. RPBE, without dispersion, has the same sign as r²SCAN+rVV10."}, {"quantity": "energy for the atom to leave with its ligands", "definition": "[the surface with 1 OCH₃ on its Ag atom and 1 Cl fewer] → [the surface without its Ag atom and 1 Cl] + Ag(OCH₃)", "eV": {"r²SCAN+rVV10": 3.28, "HSE06-D3(BJ)": 2.95, "rev-vdW-DF2": 2.64, "RPBE": 1.21, "ωB97M-V": 3.22}, "agreement": "The 4 methods with dispersion agree on the sign, and span 0.64 eV, or 20% of r²SCAN+rVV10's value. RPBE, without dispersion, has the same sign as r²SCAN+rVV10."}, {"quantity": "energy for the atom to leave as its plain halide", "definition": "[the starting surface] → [the surface without its Ag atom and 1 Cl] + AgCl", "eV": {"r²SCAN+rVV10": 3.09, "HSE06-D3(BJ)": 2.92, "rev-vdW-DF2": 2.4, "RPBE": 0.99, "ωB97M-V": 3.15}, "agreement": "The 4 methods with dispersion agree on the sign, and span 0.75 eV, or 24% of r²SCAN+rVV10's value. RPBE, without dispersion, has the same sign as r²SCAN+rVV10."}, {"quantity": "energy of the whole removal from this site", "definition": "[the starting surface] + CH₃OH → [the surface without its Ag atom and 1 Cl] + Ag(OCH₃) + HCl", "eV": {"r²SCAN+rVV10": 4.59, "HSE06-D3(BJ)": 4.55, "rev-vdW-DF2": 3.76, "RPBE": 2.4, "ωB97M-V": 4.82}, "agreement": "The 4 methods with dispersion agree on the sign, and span 1.06 eV, or 23% of r²SCAN+rVV10's value. RPBE, without dispersion, has the same sign as r²SCAN+rVV10."}, {"quantity": "energy of the whole removal from the bulk crystal", "definition": "[one Ag atom's share of the bulk crystal] + CH₃OH → Ag(OCH₃) + HCl", "eV": {"r²SCAN+rVV10": 4.04, "HSE06-D3(BJ)": 4.08, "rev-vdW-DF2": 3.43, "RPBE": 2.47, "ωB97M-V": 4.03}, "agreement": "The 4 methods with dispersion agree on the sign, and span 0.65 eV, or 16% of r²SCAN+rVV10's value. RPBE, without dispersion, has the same sign as r²SCAN+rVV10."}], "states": {"about": "All of these are r²SCAN+rVV10's, unless a key names another method. An atom's number is its place in the cell, and a bonded neighbour is any atom within about 1.3 times the sum of the covalent radii. A slab's gap and edges are those of the whole thin slab at its k-points, surface states and underside included, so they aren't the material's own. Where a molecule has no bound empty level, its LUMO is a state of its box. The dipole is the whole cell's, and is positive where its positive end is on top. Numbers differ from state to state. Positions are those of the reacting atom, its ligands and their bonded neighbours, or of the atoms around a vacancy, with the vacuum along +z.", "each": [{"state": "the starting surface", "formula": "Ag₄₈Cl₄₈", "bonded_neighbours_Å": {"Ag46": "Cl79 2.55, Cl84 2.58, Cl71 2.71, Cl83 2.85"}, "bonds_that_tie_it_to_the_surface_Å": {"Ag46": [2.55, 2.58, 2.71, 2.85]}, "bader_charges_e": {"Ag46": 0.59}, "gap_eV": {"r²SCAN+rVV10": 1.77, "HSE06-D3(BJ)": 2.72}, "band_edges_from_the_vacuum_eV": {"r²SCAN+rVV10": {"highest_filled": -6.19, "lowest_empty": -4.42}, "HSE06-D3(BJ)": {"highest_filled": -6.84, "lowest_empty": -4.13}}, "dipole_e_Å": -0.01, "positions_Å": "Ag46 6.80 3.59 14.07; Cl71 6.50 4.35 11.48; Cl79 9.25 3.05 14.49; Cl83 6.01 0.88 14.49; Cl84 4.42 4.50 14.48"}, {"state": "the surface with 1 OCH₃ on its Ag atom and 1 Cl fewer", "formula": "Ag₄₈CH₃OCl₄₇", "other_starts_relaxed_by_dft_lie_higher_by_eV": [0.0, 0.0], "bonded_neighbours_Å": {"Ag46": "O96 2.21, Cl71 2.54, Cl83 2.84, Ag30 2.83"}, "bonds_that_tie_it_to_the_surface_Å": {"Ag46": [2.54, 2.84]}, "ligands'_bonds_to_metal_atoms_Å": ["OCH₃: O96–Ag41 2.30, O96–Ag44 2.24, O96–Ag46 2.21"], "rise_from_its_starting_place_Å": -0.28, "bader_charges_e": {"Ag46": 0.58, "O96": -1.09, "sum over the ligands": -0.57}, "gap_eV": {"r²SCAN+rVV10": 1.73, "HSE06-D3(BJ)": 2.67}, "band_edges_from_the_vacuum_eV": {"r²SCAN+rVV10": {"highest_filled": -6.05, "lowest_empty": -4.32}, "HSE06-D3(BJ)": {"highest_filled": -6.71, "lowest_empty": -4.04}}, "dipole_e_Å": 0.12, "positions_Å": "Ag30 6.89 7.09 11.66; Ag41 10.40 6.08 14.16; Ag44 7.94 8.79 13.83; Ag46 7.18 5.26 13.79; Cl71 6.47 4.25 11.57; Cl83 4.46 4.79 14.48; O96 8.33 6.83 14.83; C97 8.14 6.87 16.24; H98 8.83 7.59 16.69; H99 7.11 7.16 16.49; H100 8.34 5.88 16.68"}, {"state": "CH₃OH", "formula": "CH₄O", "bonded_neighbours_Å": {"H1": "O2 0.96"}, "bader_charges_e": {"H1": 0.56, "O2": -1.11}}, {"state": "HCl", "formula": "HCl", "bonded_neighbours_Å": {"H1": "Cl2 1.28"}, "bader_charges_e": {"H1": 0.29, "Cl2": -0.29}}, {"state": "the surface without its Ag atom and 1 Cl", "formula": "Ag₄₇Cl₄₇", "other_starts_relaxed_by_dft_lie_higher_by_eV": [0.01, 0.16], "bonded_neighbours_Å": {"Cl69": "Ag24 2.60, Ag30 2.71, Ag34 2.71, Ag33 2.76, Ag32 2.86", "Cl82": "Ag39 2.48, Ag46 2.49, Ag34 2.65", "Ag34": "Cl82 2.65, Cl69 2.71, Cl58 2.76, Cl66 2.82, Cl67 2.84, Cl52 2.86", "Cl81": "Ag45 2.51, Ag33 2.61, Ag38 2.66", "Ag24": "Cl69 2.60, Cl77 2.65, Cl54 2.75, Cl60 2.76, Cl58 2.77", "Ag41": "Cl79 2.47, Cl74 2.50, Cl54 2.70", "Ag33": "Cl81 2.61, Cl68 2.69, Cl69 2.76, Cl66 2.79, Cl62 2.82", "Ag46": "Cl82 2.49, Cl72 2.54, Cl66 2.76"}, "gap_eV": {"r²SCAN+rVV10": 1.71, "HSE06-D3(BJ)": 2.66}, "dipole_e_Å": -0.06, "positions_Å": "Ag24 9.19 3.85 11.72; Ag33 3.93 4.81 11.72; Ag34 5.93 1.69 11.89; Ag41 9.21 6.26 14.03; Ag46 3.26 1.93 14.31; Cl69 6.64 4.30 11.65; Cl81 3.79 4.83 14.33; Cl82 5.59 1.06 14.45"}, {"state": "Ag(OCH₃)", "formula": "AgCH₃O", "bonded_neighbours_Å": {"Ag1": "O2 2.01"}, "bader_charges_e": {"Ag1": 0.52, "O2": -1.04}, "homo_lumo_gap_eV": {"r²SCAN+rVV10": 1.82, "HSE06-D3(BJ)": 2.75}, "positions_Å": "Ag1 7.44 9.84 8.12; O2 7.96 8.12 7.21; C3 8.07 6.96 7.99; H4 8.36 6.14 7.33; H5 8.85 7.03 8.77; H6 7.13 6.67 8.48"}, {"state": "AgCl", "formula": "AgCl", "bonded_neighbours_Å": {"Ag1": "Cl2 2.28"}, "bader_charges_e": {"Ag1": 0.55, "Cl2": -0.55}}]}, "notes_on_the_results": {"doubts": ["As it relaxed in r²SCAN+rVV10, the slab sheared. Every Ag now has another at about 3.1 Å, against 3.9 in the crystal, so this may not be the real face."]}, "run_times": ["r²SCAN+rVV10 relaxation in our DFT code, with the learned potential PET-MAD choosing the steps, 11 runs (94 to 100 atoms): 35 to 151 s each on 16 vCPUs (AMD EPYC, Intel Xeon).", "r²SCAN+rVV10 single point in our DFT code, with a search for lower electronic states, 11 runs (94 to 100 atoms): 94 to 652 s each on 16 vCPUs (AMD EPYC, Intel Xeon).", "search for low forms with the learned potential PET-MAD and D3(BJ), 5 runs (94 to 100 atoms): 1,223 to 2,705 s each on 16 vCPUs (AMD EPYC, Intel Xeon).", "search for low forms with the learned potential PET-MAD and D3(BJ) (96 atoms): 1,474 s on 32 vCPUs (AMD EPYC).", "rev-vdW-DF2 single point in our DFT code, with a search for lower electronic states, 4 runs (94 to 100 atoms): 47 to 261 s each on 16 vCPUs (AMD EPYC, Intel Xeon).", "RPBE single point in our DFT code, with a search for lower electronic states, 4 runs (94 to 100 atoms): 36 to 70 s each on 16 vCPUs (AMD EPYC).", "HSE06-D3(BJ) single point in our DFT code, with a search for lower electronic states, 3 runs (94 to 96 atoms): 20 to 24 s each on one H200.", "ωB97M-V single point in our DFT code, with a search for lower electronic states, 3 runs (94 to 96 atoms): 50 to 63 s each on one H200.", "HSE06-D3(BJ) single point in our DFT code, with a search for lower electronic states (100 atoms): 27 s on one H100.", "ωB97M-V single point in our DFT code, with a search for lower electronic states (100 atoms): 62 s on one H100.", "search for a molecule's low forms with the learned potential OrbMol-v2, 4 runs (2 to 6 atoms): 9 to 11 s each on 8 vCPUs (AMD EPYC, Intel Xeon).", "r²SCAN+rVV10 relaxation of a molecule in our DFT code, with the learned potential OrbMol-v2 choosing the steps, 4 runs (2 to 6 atoms): 13 to 26 s each on 16 vCPUs (AMD EPYC).", "r²SCAN+rVV10 single point of a molecule in our DFT code, with a search for lower electronic states, 4 runs (2 to 6 atoms): 37 to 140 s each on 8 vCPUs (AMD EPYC, Intel Xeon).", "rev-vdW-DF2 single point of a molecule in our DFT code, with a search for lower electronic states, 4 runs (2 to 6 atoms): 20 to 32 s each on 8 vCPUs (AMD EPYC).", "RPBE single point of a molecule in our DFT code, with a search for lower electronic states, 4 runs (2 to 6 atoms): 9 to 18 s each on 8 vCPUs (AMD EPYC).", "HSE06-D3(BJ) single point of a molecule in our DFT code, with a search for lower electronic states, 4 runs (2 to 6 atoms): 17 to 59 s each on 8 vCPUs (AMD EPYC).", "ωB97M-V single point of a molecule in our DFT code, with a search for lower electronic states, 3 runs (2 to 6 atoms): 60 to 80 s each on 8 vCPUs (AMD EPYC).", "a run of our DFT code that needed more memory (6 atoms): 57 s on 8 vCPUs (AMD EPYC).", "ωB97M-V single point of a molecule in our DFT code, with a search for lower electronic states (6 atoms): 18 s on one H100.", "r²SCAN+rVV10 single point of the bulk crystal in our DFT code, with a search for lower electronic states (2 atoms): 4 s on 16 vCPUs (AMD EPYC).", "rev-vdW-DF2 single point of the bulk crystal in our DFT code, with a search for lower electronic states (2 atoms): 7 s on 16 vCPUs (AMD EPYC).", "RPBE single point of the bulk crystal in our DFT code, with a search for lower electronic states (2 atoms): 3 s on 16 vCPUs (AMD EPYC).", "HSE06-D3(BJ) single point of the bulk crystal in our DFT code, with a search for lower electronic states (2 atoms): 17 s on one H200.", "ωB97M-V single point of the bulk crystal in our DFT code, with a search for lower electronic states (2 atoms): 15 s on one H200."]}